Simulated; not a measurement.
{"formula": "NbH10C4OS2Cl3", "space_group": "P1", "property": "relaxed structure and formation energy", "method": {"name": "r²SCAN+rVV10", "program": "dft", "known_error": "On molecular and organic crystals with hydrogen in our tests, none with a Hubbard U, it put 14 formation energies 0.1 eV per atom below their measured enthalpies, and made volumes 5% too small, on average. Its competing phases and elements may have used any of our builds. Put on one zero, their energies agreed within 0.13 meV per atom in nine of ten, but about one magnetic run in fifty ended in another state."}, "notes": ["A learned potential took the relaxation's first steps, and DFT finished it. No distortion of lower symmetry was looked for, except any that an order of spins or orbitals brings, so the crystal may be unstable against one.", "The hull is built from a list of measured and predicted phases of these elements, in the same method. Most of those were relaxed by a learned potential and then loosely by DFT, which in a few left the potential's cell as it was.", "In our tests the cohesive energies of 22 transition metals missed by 0.4 eV per atom on average, and a compound carries its elements' errors in proportion.", "The formation energy leaves out zero-point energy, which matters with so much hydrogen.", "The cohesive energy is relative to free atoms, and not to free molecules.", "An organic compound can lie far above the hull and still keep, since its bonds change only over high barriers.", "A label such as H1 counts that element's sites, in the structure's order.", "Our list of phases has no other structure of this formula, so none was compared.", "In a crystal of molecules, the gap in r²SCAN+rVV10 was typically 35 to 45% narrower than by G₀W₀ in our tests."], "values": {"formation_energy_eV_per_atom": -0.595, "energy_above_hull_meV_per_atom": 48, "cohesive_energy_eV_per_atom": 4.11, "band_gap_eV": 2.26, "gap_is_direct": false, "least_direct_gap_eV": 2.33, "density_g_per_cm3": 2.05, "volume_Å3_per_atom": 13.01, "magnetic_order": "none", "dimensions_of_bonding": 0, "is_polar": true, "nearest_neighbours_Å": {"H–C": 1.09, "Nb–O": 1.71, "C–S": 1.8, "Nb–Cl": 2.35}, "neighbours": {"Nb": "1 O at 1.71 Å, 3 Cl (1 at 2.35 and 2 at 2.38 Å) and 2 S at 2.67 and 2.88 Å [NbOCl₃S₂ octahedron, uneven bonds, angles 76 to 106°]", "H1, H2, H3, H4, H5, H6, H7, H8, H9 and H10": "1 C at 1.09 Å", "C1 and C2": "3 H at 1.09 Å and 1 S at 1.80 Å", "C3 and C4": "2 H at 1.09 Å (107° apart), 1 C at 1.51 Å and 1 S at 1.81 Å (C–C–S 114 to 115°)", "O": "1 Nb at 1.71 Å", "S1 and S2": "2 C at 1.80 to 1.81 Å (102° apart) and 1 Nb at 2.67 to 2.88 Å", "Cl1, Cl2 and Cl3": "1 Nb at 2.35 to 2.38 Å"}, "lowest_mixture_of_other_formulas": [{"formula": "CH4", "space_group": "I-43m", "share_of_atoms": 0.417, "formation_energy_eV_per_atom": -0.258, "structure_is_from": "the Materials Project"}, {"formula": "(H3O)Cl", "space_group": "R3m", "share_of_atoms": 0.238, "formation_energy_eV_per_atom": -0.969, "structure_is_from": "the Materials Project"}, {"formula": "NbS2Cl2", "space_group": "C2/m", "share_of_atoms": 0.238, "formation_energy_eV_per_atom": -1.283, "structure_is_from": "the Materials Project"}, {"formula": "C", "share_of_atoms": 0.107}], "energy_above_that_mixture_meV_per_atom": 48}, "structure": {"cell": {"a": 6.739, "b": 6.919, "c": 7.175, "alpha": 109.03, "beta": 98.81, "gamma": 113.83}, "sites": [["Nb", "1a", 0.0095, -0.0006, 0.0018], ["H", "1a", 0.1323, 0.0279, 0.5479], ["H", "1a", 0.2254, 0.8199, 0.551], ["H", "1a", 0.2152, 0.5188, 0.9097], ["H", "1a", 0.3535, 0.6584, 0.7624], ["H", "1a", 0.3883, 0.0555, 0.492], ["H", "1a", 0.4259, 0.4587, 0.8167], ["H", "1a", 0.4852, 0.577, 0.271], ["H", "1a", 0.6899, 0.4353, 0.0376], ["H", "1a", 0.7439, 0.8376, 0.4278], ["H", "1a", 0.8013, 0.482, 0.296], ["C", "1a", 0.2162, 0.9324, 0.4774], ["C", "1a", 0.375, 0.5909, 0.8771], ["C", "1a", 0.6502, 0.6984, 0.2697], ["C", "1a", 0.7794, 0.569, 0.198], ["O", "1a", 0.2776, 0.1001, 0.9802], ["S", "1a", 0.065, 0.7516, 0.2024], ["S", "1a", 0.5957, 0.8378, 0.1091], ["Cl", "1a", 0.109, 0.2961, 0.3386], ["Cl", "1a", 0.8166, 0.1261, 0.8105], ["Cl", "1a", 0.8291, 0.6146, 0.7278]], "relaxed_in": "r²SCAN+rVV10", "before_relaxation": {"source": "a calculated one from the Materials Cloud three-dimensional crystals database, as copied in the data set Massive Atomic Diversity", "space_group": "P1", "cell": {"a": 6.922, "b": 7.088, "c": 7.263, "alpha": 108.99, "beta": 96.81, "gamma": 114.83}, "sites": [["Nb", "1a", 0, 0, 0], ["H", "1a", 0.1182, 0.0364, 0.5319], ["H", "1a", 0.1936, 0.8226, 0.5385], ["H", "1a", 0.2271, 0.5141, 0.9275], ["H", "1a", 0.3549, 0.653, 0.774], ["H", "1a", 0.3683, 0.0501, 0.4757], ["H", "1a", 0.4346, 0.4608, 0.8241], ["H", "1a", 0.4854, 0.5759, 0.271], ["H", "1a", 0.694, 0.4427, 0.0418], ["H", "1a", 0.7353, 0.8363, 0.423], ["H", "1a", 0.8021, 0.495, 0.2981], ["C", "1a", 0.1956, 0.9348, 0.463], ["C", "1a", 0.3821, 0.5884, 0.8877], ["C", "1a", 0.6479, 0.6984, 0.2676], ["C", "1a", 0.7786, 0.5775, 0.1984], ["O", "1a", 0.266, 0.1003, 0.9808], ["S", "1a", 0.0546, 0.7599, 0.1959], ["S", "1a", 0.5957, 0.8317, 0.108], ["Cl", "1a", 0.0838, 0.2841, 0.3263], ["Cl", "1a", 0.8228, 0.1254, 0.8126], ["Cl", "1a", 0.8321, 0.6246, 0.7406]]}}, "notes_on_the_results": {"notes": ["The strongest bonds, judged by their lengths, form separate NbH₁₀C₄OS₂Cl₃ groups, and the shortest contact between those is H–H at 2.40 Å. Between atoms other than H it is C–O at 3.26 Å.", "The formation energy is relative to bcc Nb, H₂ molecules, graphite, O₂ molecules, orthorhombic S₈ and Cl₂ molecules.", "No moments survive from a start with parallel spins.", "The band gap is indirect, from the zone-boundary point k = (0, 0.5, −0.5) to the zone-boundary point k = (0.5, 0, 0). The least direct gap lies at the zone-boundary point k = (0.5, 0, 0). Here k is in the reciprocal axes of the conventional cell."]}, "run_times": {"relaxation_and_ground_state": ["The learned potential PET-MAD, first guess at the structure, which DFT may not use (21 atoms): 37 s on 4 vCPUs (AMD EPYC).", "r²SCAN+rVV10 single point (21 atoms, 36 k-points, spin-polarised): 12 s on 16 vCPUs (AMD EPYC).", "r²SCAN+rVV10 relaxation, 2 runs (21 atoms): 16 s (150 k-points, 2 steps) and 23 s (36 k-points, 11 steps) on 16 vCPUs (AMD EPYC).", "r²SCAN+rVV10 single point with band energies, 2 runs (21 atoms, 36 k-points): 10 s (bands at 53 k-points) and 14 s (bands at 155 k-points) on 16 vCPUs (AMD EPYC).", "Together these used 22 vCPU-minutes."]}}